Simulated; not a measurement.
{"formula": "Sr4Ca4Co5Fe3O24", "space_group": "P1", "property": "electric field gradients and quadrupole couplings", "method": {"name": "r²SCAN+U (U = 2.3 eV on Co and 2.5 eV on Fe)", "program": "dft", "known_error": "In our tests on 74 crystals, none a known magnet or with a U, 83 quadrupole couplings lay typically 10% from the measured ones, but small ones can be far off, and in four salts with nearly degenerate d orbitals Fe's Mössbauer splittings were mostly 1.6 to 3 times too large."}, "notes": ["The gradients are for atoms at rest. Vzz is the tensor's principal value of largest size. A coupling is the size of eQVzz/h, for the isotope's tabulated quadrupole moment Q (Stone, IAEA, INDC(NDS)-0833, 2021). A site's number counts its element's sites in the structure's order.", "The gradients are those of the magnetic state, whose order, uneven filling of the orbitals or slight distortion can give a site a gradient or an asymmetry that the structure's symmetry forbids. Where it makes a site's atoms differ, the largest is given. An NQR line leaves out the hyperfine field of that order, which would split it.", "The remaining notes are on the crystal's structure and ground state.", "r²SCAN+U can choose the wrong magnetic order, or give one to a crystal that really has none."], "caution": "Some of these results are doubtful; see the notes after them.", "structure": {"cell": {"a": 7.595, "b": 7.602, "c": 7.672, "alpha": 89.85, "beta": 90.08, "gamma": 90.21}, "sites": [["Sr", "1a", 0, 0, 0], ["Sr", "1a", 0.0016, 0.4947, 0.0065], ["Sr", "1a", -0.0003, 0.4994, 0.5112], ["Sr", "1a", 0.4987, 1.011, 0.4915], ["Ca", "1a", 0.5026, 0.0152, -0.0197], ["Ca", "1a", 0.5002, 0.5051, -0.0064], ["Ca", "1a", 0.5011, 0.5101, 0.4915], ["Ca", "1a", 0.9987, 0.0021, 0.5046], ["Co", "1a", 0.2508, 0.7556, 0.2487], ["Co", "1a", 0.2527, 0.254, 0.7488], ["Co", "1a", 0.253, 0.7528, 0.7485], ["Co", "1a", 0.7479, 0.2543, 0.7487], ["Co", "1a", 0.7482, 0.7532, 0.7483], ["Fe", "1a", 0.2528, 0.2536, 0.2497], ["Fe", "1a", 0.7463, 0.7547, 0.2481], ["Fe", "1a", 0.7477, 0.2533, 0.2493], ["O", "1a", -0.0001, 0.2261, 0.7125], ["O", "1a", 0.0153, 0.7272, 0.2466], ["O", "1a", 0.2537, 0.7383, 0.5172], ["O", "1a", 0.2735, 0.0196, 0.7362], ["O", "1a", 0.2143, 1.009, 0.2805], ["O", "1a", 0.2861, 0.2809, 0.4918], ["O", "1a", 0.2567, 0.7684, 0.9792], ["O", "1a", 0.2898, 0.5002, 0.2271], ["O", "1a", 0.2275, 0.2343, 1.0084], ["O", "1a", 0.2321, 0.4872, 0.7664], ["O", "1a", 0.4838, 0.7858, 0.2456], ["O", "1a", 0.5006, 0.2748, 0.7929], ["O", "1a", 0.5006, 0.2142, 0.2175], ["O", "1a", 0.5128, 0.7268, 0.7476], ["O", "1a", 0.7728, 0.2333, 0.0085], ["O", "1a", 0.7142, 0.5051, 0.2246], ["O", "1a", 0.7407, 0.7767, 0.0075], ["O", "1a", 0.7701, 0.4868, 0.7671], ["O", "1a", 0.7146, 0.2806, 0.4907], ["O", "1a", 0.7256, 0.0194, 0.7353], ["O", "1a", 0.744, 0.731, 0.4884], ["O", "1a", 0.7816, 1.0028, 0.2789], ["O", "1a", 0.9863, 0.7738, 0.7438], ["O", "1a", 0.9992, 0.2819, 0.2731]], "relaxed_in": "r²SCAN+U (U = 2.3 eV on Co and 2.5 eV on Fe)", "starting_structure": "a calculated one from the Materials Project"}, "values": {"sites": {"Sr1": {"Vzz_1e21_V_per_m2": 4.49, "asymmetry": 0.45, "isotope": "87Sr", "quadrupole_coupling_size_MHz": 33.1, "highest_NQR_line_MHz": 5.43}, "Sr2": {"Vzz_1e21_V_per_m2": 2.61, "asymmetry": 0.43, "isotope": "87Sr", "quadrupole_coupling_size_MHz": 19.2, "highest_NQR_line_MHz": 3.16}, "Sr3": {"Vzz_1e21_V_per_m2": -2.82, "asymmetry": 0.81, "isotope": "87Sr", "quadrupole_coupling_size_MHz": 20.8, "highest_NQR_line_MHz": 3.28}, "Sr4": {"Vzz_1e21_V_per_m2": 2.33, "asymmetry": 0.45, "isotope": "87Sr", "quadrupole_coupling_size_MHz": 17.2, "highest_NQR_line_MHz": 2.81}, "Ca1": {"Vzz_1e21_V_per_m2": 1.44, "asymmetry": 0.66, "isotope": "43Ca", "quadrupole_coupling_size_MHz": 1.42, "highest_NQR_line_MHz": 0.291}, "Ca2": {"Vzz_1e21_V_per_m2": -2.63, "asymmetry": 0.24, "isotope": "43Ca", "quadrupole_coupling_size_MHz": 2.6, "highest_NQR_line_MHz": 0.553}, "Ca3": {"Vzz_1e21_V_per_m2": 2.87, "asymmetry": 0.45, "isotope": "43Ca", "quadrupole_coupling_size_MHz": 2.84, "highest_NQR_line_MHz": 0.595}, "Ca4": {"Vzz_1e21_V_per_m2": -2.97, "asymmetry": 0.28, "isotope": "43Ca", "quadrupole_coupling_size_MHz": 2.93, "highest_NQR_line_MHz": 0.623}, "Co1": {"Vzz_1e21_V_per_m2": 8.75, "asymmetry": 0.15, "Vzz_axis": "towards a neighbouring O", "isotope": "59Co", "quadrupole_coupling_size_MHz": 88.9, "highest_NQR_line_MHz": 19.0}, "Co2": {"Vzz_1e21_V_per_m2": 11.5, "asymmetry": 0.12, "Vzz_axis": "towards a neighbouring O", "isotope": "59Co", "quadrupole_coupling_size_MHz": 117, "highest_NQR_line_MHz": 25.1}, "Co3": {"Vzz_1e21_V_per_m2": 7.22, "asymmetry": 0.09, "Vzz_axis": "towards a neighbouring O", "isotope": "59Co", "quadrupole_coupling_size_MHz": 73.3, "highest_NQR_line_MHz": 15.7}, "Co4": {"Vzz_1e21_V_per_m2": 11.5, "asymmetry": 0.23, "Vzz_axis": "towards a neighbouring O", "isotope": "59Co", "quadrupole_coupling_size_MHz": 117, "highest_NQR_line_MHz": 25.0}, "Co5": {"Vzz_1e21_V_per_m2": 9.11, "asymmetry": 0.17, "Vzz_axis": "towards a neighbouring O", "isotope": "59Co", "quadrupole_coupling_size_MHz": 92.5, "highest_NQR_line_MHz": 19.8}, "Fe1": {"Vzz_1e21_V_per_m2": 1.82, "asymmetry": 0.67}, "Fe2": {"Vzz_1e21_V_per_m2": -4.65, "asymmetry": 0.82}, "Fe3": {"Vzz_1e21_V_per_m2": -2.48, "asymmetry": 0.35}, "O1": {"Vzz_1e21_V_per_m2": 14.7, "asymmetry": 0.13, "isotope": "17O", "quadrupole_coupling_size_MHz": 9.11, "highest_NQR_line_MHz": 2.72}, "O2": {"Vzz_1e21_V_per_m2": 9.0, "asymmetry": 0.26, "isotope": "17O", "quadrupole_coupling_size_MHz": 5.57, "highest_NQR_line_MHz": 1.65}, "O3": {"Vzz_1e21_V_per_m2": 8.84, "asymmetry": 0.07, "isotope": "17O", "quadrupole_coupling_size_MHz": 5.47, "highest_NQR_line_MHz": 1.64}, "O4": {"Vzz_1e21_V_per_m2": 10.9, "asymmetry": 0.14, "isotope": "17O", "quadrupole_coupling_size_MHz": 6.75, "highest_NQR_line_MHz": 2.02}, "O5": {"Vzz_1e21_V_per_m2": 13.5, "asymmetry": 0.11, "isotope": "17O", "quadrupole_coupling_size_MHz": 8.39, "highest_NQR_line_MHz": 2.51}, "O6": {"Vzz_1e21_V_per_m2": 13.7, "asymmetry": 0.09, "isotope": "17O", "quadrupole_coupling_size_MHz": 8.51, "highest_NQR_line_MHz": 2.55}, "O7": {"Vzz_1e21_V_per_m2": 8.67, "asymmetry": 0.04, "isotope": "17O", "quadrupole_coupling_size_MHz": 5.36, "highest_NQR_line_MHz": 1.61}, "O8": {"Vzz_1e21_V_per_m2": 13.5, "asymmetry": 0.14, "isotope": "17O", "quadrupole_coupling_size_MHz": 8.33, "highest_NQR_line_MHz": 2.49}, "O9": {"Vzz_1e21_V_per_m2": 14.1, "asymmetry": 0.07, "isotope": "17O", "quadrupole_coupling_size_MHz": 8.74, "highest_NQR_line_MHz": 2.62}, "O10": {"Vzz_1e21_V_per_m2": 11.0, "asymmetry": 0.09, "isotope": "17O", "quadrupole_coupling_size_MHz": 6.8, "highest_NQR_line_MHz": 2.04}, "O11": {"Vzz_1e21_V_per_m2": 9.22, "asymmetry": 0.26, "isotope": "17O", "quadrupole_coupling_size_MHz": 5.71, "highest_NQR_line_MHz": 1.69}, "O12": {"Vzz_1e21_V_per_m2": 14.9, "asymmetry": 0.09, "isotope": "17O", "quadrupole_coupling_size_MHz": 9.21, "highest_NQR_line_MHz": 2.76}, "O13": {"Vzz_1e21_V_per_m2": 13.6, "asymmetry": 0.14, "isotope": "17O", "quadrupole_coupling_size_MHz": 8.41, "highest_NQR_line_MHz": 2.51}, "O14": {"Vzz_1e21_V_per_m2": 9.85, "asymmetry": 0.13, "isotope": "17O", "quadrupole_coupling_size_MHz": 6.1, "highest_NQR_line_MHz": 1.82}, "O15": {"Vzz_1e21_V_per_m2": 13.9, "asymmetry": 0.05, "isotope": "17O", "quadrupole_coupling_size_MHz": 8.61, "highest_NQR_line_MHz": 2.58}, "O16": {"Vzz_1e21_V_per_m2": 12.5, "asymmetry": 0.22, "isotope": "17O", "quadrupole_coupling_size_MHz": 7.74, "highest_NQR_line_MHz": 2.3}, "O17": {"Vzz_1e21_V_per_m2": 11.4, "asymmetry": 0.16, "isotope": "17O", "quadrupole_coupling_size_MHz": 7.08, "highest_NQR_line_MHz": 2.11}, "O18": {"Vzz_1e21_V_per_m2": 10.7, "asymmetry": 0.11, "isotope": "17O", "quadrupole_coupling_size_MHz": 6.6, "highest_NQR_line_MHz": 1.97}, "O19": {"Vzz_1e21_V_per_m2": 13.4, "asymmetry": 0.07, "isotope": "17O", "quadrupole_coupling_size_MHz": 8.31, "highest_NQR_line_MHz": 2.49}, "O20": {"Vzz_1e21_V_per_m2": 10.7, "asymmetry": 0.15, "isotope": "17O", "quadrupole_coupling_size_MHz": 6.61, "highest_NQR_line_MHz": 1.97}, "O21": {"Vzz_1e21_V_per_m2": 11.6, "asymmetry": 0.17, "isotope": "17O", "quadrupole_coupling_size_MHz": 7.2, "highest_NQR_line_MHz": 2.15}, "O22": {"Vzz_1e21_V_per_m2": 12.6, "asymmetry": 0.15, "isotope": "17O", "quadrupole_coupling_size_MHz": 7.78, "highest_NQR_line_MHz": 2.32}, "O23": {"Vzz_1e21_V_per_m2": 9.39, "asymmetry": 0.09, "isotope": "17O", "quadrupole_coupling_size_MHz": 5.81, "highest_NQR_line_MHz": 1.74}, "O24": {"Vzz_1e21_V_per_m2": 13.6, "asymmetry": 0.08, "isotope": "17O", "quadrupole_coupling_size_MHz": 8.39, "highest_NQR_line_MHz": 2.51}}}, "ground_state": {"method": "r²SCAN+U", "program": "dft", "energy_above_hull_meV_per_atom": 73, "magnetic_order": "ferromagnetic"}, "notes_on_the_results": {"notes": ["By Löwdin's projections, Co2's d orbitals hold 6.93 electrons, and dxy + dx²−y² − (dxz + dyz)/2 − dz² is +0.63, with z along the axis of Vzz; Co4's d orbitals hold 6.93 electrons, and dxy + dx²−y² − (dxz + dyz)/2 − dz² is +0.63, with z along the axis of Vzz; Co5's d orbitals hold 6.92 electrons, and dxy + dx²−y² − (dxz + dyz)/2 − dz² is +0.61, with z along the axis of Vzz. These counts move charge from anions to cations, so they compare only between sites with like neighbours, and to about 0.03 electron. A positive imbalance makes Vzz more positive, but uneven p orbitals, which aren't counted, often outweigh it.", "At Sr1, Sr2, Sr3, Sr4, Ca1, Ca2, Ca3, Ca4, Fe1, Fe2, Fe3, O1, O2, O3, O4, O5, O6, O7, O8, O9, O10, O11, O12, O13, O14, O15, O16, O17, O18, O19, O20, O21, O22, O23 and O24, a coarser mesh of k-points may change the gradient by up to a quarter, or by 0.04 × 10²¹ V/m² where it is small.", "Where the asymmetry is near 1, Vzz's sign and axis say little.", "The remaining notes are on the crystal's structure and ground state.", "Started from a learned potential's guess instead, DFT relaxes the crystal into another form, with space group P1 and 11.07 Å³ per atom, which is 4 meV per atom lower.", "The electrons with a U may settle in several states, and this is the lowest that a search found in this cell.", "The crystal comes out as a metal with its U, which suits insulators: a U favours moments, and an order of charges or orbitals that would open a gap can be missed."]}, "run_times": {"this_property": ["r²SCAN+U single point with electric field gradients, 2 runs (40 atoms, spin-polarised): 7.5 min (128 k-points) and 35 min (250 k-points) on 16 vCPUs (AMD EPYC).", "r²SCAN+U single point (40 atoms, 240 k-points, spin-polarised): 9.8 min on 32 vCPUs (Intel Xeon).", "Together these used 16 vCPU-hours."]}}